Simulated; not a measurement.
{"formula": "CaN2F2", "space_group": "C2/m", "property": "band gap under pressure", "method": {"name": "r²SCAN+rVV10, from cells of slightly less and more volume with the shape and atoms relaxed, at 0 K", "program": "dft", "known_error": "In our tests of r²SCAN on nine mostly stiff crystals without moments, the gap's dE/d ln V was on average 1.0 eV from the measured one and its dE/dP 7 meV per GPa, though a soft crystal's error per GPa can be many times that."}, "notes": ["Its molecules, chains or layers are only weakly bound to one another, so the modulus, and any slope per GPa, is rough.", "The remaining notes are on the crystal's structure and ground state.", "The gap in r²SCAN+rVV10 is typically 20 to 30% too narrow, by our tests."], "caution": "Some of these results are doubtful; see the notes after them.", "values": {"gap_slope_with_pressure_meV_per_GPa": null, "gap_slope_with_log_volume_eV": null, "least_direct_gap_slope_with_log_volume_eV": 0.05, "hydrostatic_bulk_modulus_GPa": 11.9}, "structure": {"cell": {"a": 6.192, "b": 3.591, "c": 7.591, "beta": 99.43}, "sites": [["Ca", "2a", 0, 0, 0], ["N", "4i", 0.4417, 0, 0.4375], ["F", "4i", 0.3088, 0, 0.8754]], "relaxed_in": "r²SCAN+rVV10", "starting_structure": "a calculated one from the Alexandria database"}, "ground_state": {"method": "r²SCAN+rVV10", "program": "dft", "energy_above_hull_meV_per_atom": 123, "band_gap_eV": 6.65, "magnetic_order": "none"}, "notes_on_the_results": {"notes": ["With 2% less and more volume (steps of 0.02 in ln V), and the shape and atoms relaxed, the pressure changes by +0.26 and −0.21 GPa, which is a bulk modulus of 11.9 GPa. Each 1% of volume changes a by 0.09%, b by 0.02% and c by 0.86%, and the angles too.", "The r²SCAN+rVV10 gap changes by −11 meV when squeezed and by +2 meV when stretched. Those make no single slope. The squeezed side alone gives a dE/d ln V of 0.54 eV and the stretched side 0.11, and neither counts as a result.", "The least direct gap changes by −5 meV when squeezed and by −3 meV when stretched, so its dE/d ln V is 0.05 eV and its dE/dP is −4.3 meV per GPa. The two sides differ, so that slope is rough.", "In this method a strain lowers the structure's energy, so it is mechanically unstable, and these results are for it with its symmetry kept.", "A slope of under 1 eV in the volume is within the method's error, so even its sign is unsure."]}, "run_times": {"this_property": ["r²SCAN+rVV10 relaxation in a fixed cell, 9 runs (5 atoms, 484 k-points): from 5 s (1 step) to 13 s (6 steps) on 16 vCPUs, summing to 69 s.", "r²SCAN+rVV10 single point with band energies, 3 runs (5 atoms): from 5 s (128 k-points, bands at 82 k-points) to 15 s (120 k-points, bands at 108 k-points) on 4 vCPUs (Intel Xeon), summing to 27 s.", "Together these used 20 vCPU-minutes."]}}